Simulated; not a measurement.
{"formula": "MnOF", "space_group": "R-3m", "property": "Bader charges", "method": {"name": "r²SCAN+U (U = 1.7 eV on Mn), with Bader's analysis of the density", "program": "our DFT code", "known_error": "In our tests on over 100 crystals, our DFT code's and VASP's mean charges of an element differed by 0.01 e in the median, and by about 0.3 e at most, in perchlorates, where our DFT code's match a calculation with all the electrons."}, "notes": ["A Bader charge is not an oxidation state: in a salt it's usually smaller, and in an alloy it also counts how the atoms share the space.", "Our own script averages the atoms' charges, and gives any maximum of the density on a bond between two like atoms of a non-metal or metalloid to those atoms.", "The remaining notes are on the crystal's structure and ground state.", "In our tests on oxides, the gap in r²SCAN with a U missed measured ones by 0.5 eV on average, and was about as often too wide as too narrow.", "r²SCAN+U can choose the wrong magnetic order, or give one to a crystal that really has none."], "values": {"mean_charges_e": {"Mn": 1.89, "O": -1.11, "F": -0.78}, "mean_basin_volumes_Å3": {"Mn": 8.2, "O": 11.7, "F": 10.5}}, "structure": {"cell": {"a": 3.694, "c": 15.451}, "sites": [["Mn", "6c", 0, 0, 0.2397], ["O", "6c", 0, 0, 0.121], ["F", "6c", 0, 0, 0.3666]], "relaxed_in": "r²SCAN+U (U = 1.7 eV on Mn)", "starting_structure": "a calculated one from the Open Quantum Materials Database"}, "ground_state": {"method": "r²SCAN+U", "program": "our DFT code", "energy_above_hull_meV_per_atom": 235, "magnetic_order": "antiferromagnetic"}, "notes_on_the_results": {"notes": ["The remaining notes are on the crystal's structure and ground state.", "Another structure of this formula, one from the Materials Project in space group Cmmm, lies 222 meV per atom below the crystal."]}, "run_times": {"this_property": ["Our DFT code, r²SCAN+U single point with Bader charges (6 atoms, 700 k-points, spin-polarised): 41 s on 4 vCPUs (Intel Xeon)."]}}